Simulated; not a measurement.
{"formula": "Sr2Au4In3Ga", "space_group": "P-4m2", "property": "orbital make-up of the electronic states", "method": {"name": "r²SCAN, with Löwdin's projections of the states", "program": "our DFT code", "known_error": "In our tests on 61 crystals, our DFT code and VASP agreed within 0.05 eV on a centre and 1 point on a share nine times in ten, but another choice of orbitals often changes a share by 10 to 60% of itself, and typically moves a centre by 0.1 eV, or by 0.3 for an early metal's d and 0.7 for a metal's p."}, "notes": ["Our DFT code projects the states on free atoms' orbitals, made orthogonal by Löwdin's method, and our own script averages over energy, so counts and shares are approximate.", "A shell's centre is the mean energy of the middle 80% of its filled states, over all its element's atoms, and its marks are the means around their 10% and 90% points. Its count includes its share of the bonds, so a formally empty shell has one too.", "Energies are from the Fermi level, and states are counted down to −12 eV, or −17 for In 5s, In 5p, Ga 4s and Ga 4p. A shell may have gaps between its marks, so its centre is a mean and needn't be a level. Weight in a distant band can pull a mark far out, and the centre too.", "Densities of states are of both spins, and are converged to about 5%, except beside narrow peaks and in dips. Those at the Fermi level are averaged over about 0.1 eV, so beside a steep edge they take in its tail.", "The rest of the states lies in shells that aren't named, such as most elements' outer s, or in no orbital, as between the atoms. Most metals' empty p shells aren't projected on, so their neighbours' counts and shares take in part of that weight.", "The empty d shell of Sr is projected on for the shares, and not for the counts.", "The d shell of Sr is wide enough to take in part of the neighbours' states, so its weight at the Fermi level can be too high.", "These states are calculated without spin–orbit coupling, which would split Au 5d and In 5p."], "structure": {"cell": {"a": 4.69, "c": 11.027}, "sites": [["Sr", "2g", 0, 0.5, 0.2507], ["Au", "1a", 0, 0, 0], ["Au", "1b", 0.5, 0.5, 0], ["Au", "2g", 0, 0.5, 0.6245], ["In", "1c", 0.5, 0.5, 0.5], ["In", "2g", 0, 0.5, 0.8706], ["Ga", "1d", 0, 0, 0.5]], "relaxed_in": "r²SCAN", "starting_structure": "a calculated one from the Alexandria database"}, "values": {"filled_shells": {"Au 5d": {"electrons_per_atom": 9.6, "centre_eV": -4.86, "lower_mark_eV": -5.8, "upper_mark_eV": -3.8}, "In 5s": {"electrons_per_atom": 1.4, "centre_eV": -5.63, "lower_mark_eV": -8.3, "upper_mark_eV": -1.3}, "In 5p": {"electrons_per_atom": 2.5, "centre_eV": -2.8, "lower_mark_eV": -6.2, "upper_mark_eV": -0.3}, "Ga 4s": {"electrons_per_atom": 1.4, "centre_eV": -6.01, "lower_mark_eV": -8.7, "upper_mark_eV": -1.8}, "Ga 4p": {"electrons_per_atom": 2.4, "centre_eV": -2.82, "lower_mark_eV": -6.7, "upper_mark_eV": -0.3}}, "states_at_the_fermi_level_per_eV_per_atom": 0.43, "mean_states_per_eV_per_atom_in_ranges_from_the_fermi_level": {"−1.5 to 0 eV": 0.42, "−0.3 to 0 eV": 0.48, "0 to 0.3 eV": 0.4, "0 to 1.5 eV": 0.38}, "shares_at_the_fermi_level_percent": {"In 5p": 40, "Sr 4d": 24, "Ga 4p": 12, "Au 5d": 8, "In 5s": 4, "Ga 4s": 1, "the rest": 11}, "states_at_the_fermi_level_per_eV_per_atom_of_its_element": {"Sr 4d": 0.51, "Au 5d": 0.085, "In 5s": 0.057, "In 5p": 0.58, "Ga 4s": 0.061, "Ga 4p": 0.5}}, "ground_state": {"method": "r²SCAN", "program": "our DFT code", "energy_above_hull_meV_per_atom": 45, "magnetic_order": "none"}, "notes_on_the_results": {"notes": ["Within 1.5 eV of the Fermi level the density of states, per eV and atom and averaged over about 0.1 eV, is highest (0.52) at −0.35 eV. Within 1.5 eV of the Fermi level it is lowest (0.33) at +1.20 eV."]}, "run_times": {"this_property": ["Our DFT code, r²SCAN single point with density of states, 2 runs (10 atoms, 256 k-points, 1,176-point k-mesh for the density of states): 28 to 43 s each on 16 vCPUs (AMD EPYC).", "Of these, the runs added for the analysis of the shells (methods run: r²SCAN) used 7.5 vCPU-minutes.", "Of these, the runs added for the analysis of the Fermi level (methods run: r²SCAN) used 11 vCPU-minutes.", "A calculation may also rest on runs that weren't added for it."]}}